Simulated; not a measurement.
{"formula": "CdSiAs2", "space_group": "I-42d", "property": "band gap", "method": {"name": "HSE06, without phonons or spin–orbit coupling, but for the values that name the coupling", "program": "dft", "known_error": "In our tests on 150 semiconductors to which it gave 1 to 4 eV, HSE06 missed the measured gap by 0.3 eV on average, and was up to about 1 eV too narrow in ionic ones."}, "values": {"band_gap_eV": 1.43, "gap_type": "direct", "valence_top_at": "Γ", "conduction_bottom_at": "Γ", "least_direct_gap_eV": 1.43, "band_gap_with_spin_orbit_eV": 1.39}, "measured": ["The measured band gap is 1.55 eV, a direct gap, at an unstated temperature, taken here to be of the form with space group I-42d (quoted by Rashkeev et al., arXiv:cond-mat/9809378, 1998).", "A measured gap includes the effects of vibrations and of spin–orbit coupling, which usually narrow it, and an optical one is lower again by the exciton's binding. Where the gap is indirect, a value that isn't said to be direct or indirect may be the lowest direct gap.", "Measured: band gap 1.6 eV.", "Measured: band gap 1.55 eV (chalcopyrite).", "Measured: band gap 1.55 eV.", "Measured: band gap 1.6 eV (chalcopyrite, 298 K).", "Measured: band gap 1.55 eV (chalcopyrite, 298 K, direct).", "Measured: band gap 1.55 eV (chalcopyrite, at Γ)."], "structure": {"cell": {"a": 5.918, "c": 10.934}, "sites": [["Cd", "4a", 0, 0, 0], ["Si", "4b", 0, 0, 0.5], ["As", "8d", 0.2905, 0.25, 0.125]], "relaxed_in": "r²SCAN", "starting_structure": "a calculated one from the Materials Project"}, "ground_state": {"method": "r²SCAN", "program": "dft", "energy_above_hull_meV_per_atom": 0, "band_gap_eV": 1.09, "magnetic_order": "none"}, "notes_on_the_results": {"notes": ["The gap with spin–orbit coupling is HSE06's, less the 0.04 eV that the coupling takes from the gap in r²SCAN on this structure."]}, "run_times": {"this_property": ["HSE06 single point with band energies (8 atoms, 75 k-points, bands at 4 k-points): 95 s on 16 vCPUs (Intel Xeon).", "r²SCAN+SOC single point with band energies (8 atoms, 75 k-points, with a search for the band edges): 89 s on 16 vCPUs (AMD EPYC).", "Together these used 49 vCPU-minutes.", "Of these, the runs added for a study of the band edges with spin–orbit coupling used 24 vCPU-minutes."]}}